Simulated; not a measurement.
{"formula": "W2Ga5", "space_group": "P4/mbm", "property": "phonon spectrum", "method": {"name": "harmonic phonons by finite displacements in r²SCAN", "program": "The DFT code for the forces and phonopy 4.13 for the interpolation, with our own scripts for the force constants and sums", "known_error": "In our tests on crystals that r²SCAN makes metals without moments, the entropy at 298 K was typically 2% from the measured one and at worst 13% too low (13 crystals), the highest optical frequency at Γ, without any longitudinal shift, typically 4% and at worst 14% (14), and the zone's boundary wasn't tested."}, "notes": ["The force constants are from frozen waves at 7 distinct wavevectors, on a superlattice that is at least 10 Å across.", "The electrons are smeared by 0.15 eV, which weakens any anomaly that comes from the Fermi surface.", "The sums over the modes are given whether or not the crystal survives to each temperature, and leave out anharmonicity, thermal expansion and the electrons' part.", "The k-points can move a metal's low modes far: in our tests a denser mesh raised one by half in one metal, and made a large imaginary one real in another.", "An instability that the Fermi surface causes between the calculated wavevectors could be missed, as could a weak one to a uniform strain.", "The Debye temperature is that of a Debye spectrum with the same mean frequency, and can lie far from the usual one, which rests on the sound waves.", "The dispersion's lines are in the reciprocal axes of the conventional cell, and run from Γ up to the wave that doubles the primitive cell. A point with * is interpolated, which is least sure for the lowest branches, and can make a real mode imaginary.", "The values leave out spin–orbit coupling."], "structure": {"cell": {"a": 9.075, "c": 2.706}, "sites": [["W", "4g", 0.1794, 0.6794, 0], ["Ga", "2c", 0, 0.5, 0.5], ["Ga", "8j", 0.0583, 0.1993, 0.5]], "relaxed_in": "r²SCAN", "starting_structure": "a calculated one from the Materials Project"}, "values": {"has_imaginary_modes": false, "highest_frequency_cm-1": 267, "optical_frequencies_at_gamma_cm-1": [35, 42, 42, 72, 83, 83, 84, 86, 86, 88, 91, 91, 91, 92, 94, 97, 100, 102, 102, 105, 107, 124, 124, 138, 138, 144, 153, 167, 167, 185, 211, 218, 218, 230, 230, 254, 260, 267, 267], "frequencies_at_zone_boundary_cm-1": {"X": [34, 34, 40, 40, 52, 52, 68, 68, 86, 86, 88, 88, 90, 90, 90, 90, 92, 92, 97, 97, 102, 102, 106, 106, 120, 120, 140, 140, 147, 147, 170, 170, 191, 191, 226, 226, 230, 230, 253, 253, 267, 267], "M": [37, 37, 42, 42, 52, 52, 71, 71, 87, 87, 87, 87, 87, 87, 87, 87, 90, 90, 100, 100, 110, 110, 111, 111, 117, 117, 137, 137, 140, 140, 170, 170, 187, 187, 229, 229, 230, 230, 254, 254, 266, 266], "A": [62, 62, 91, 91, 94, 94, 115, 115, 126, 126, 130, 130, 137, 137, 143, 143, 151, 151, 153, 153, 153, 153, 183, 183, 188, 188, 195, 195, 199, 199, 207, 207, 210, 210, 218, 218, 230, 230, 231, 231, 259, 259], "Z": [68, 68, 76, 82, 89, 89, 103, 121, 121, 127, 127, 127, 135, 137, 147, 149, 152, 152, 158, 158, 163, 171, 182, 184, 186, 187, 194, 194, 202, 206, 206, 206, 206, 210, 216, 221, 221, 224, 232, 253, 253, 256], "R": [69, 69, 78, 78, 93, 93, 118, 118, 126, 126, 132, 132, 132, 132, 138, 138, 146, 146, 160, 160, 161, 161, 184, 184, 185, 185, 195, 195, 200, 200, 211, 211, 213, 213, 215, 215, 220, 220, 240, 240, 257, 257]}, "dispersion_cm-1": {"(ζ, 0, 0)": {"ζ = 0": [0, 0, 0, 35, 42, 42, 72, 83, 83, 84, 86, 86, 88, 91, 91, 91, 92, 94, 97, 100, 102, 102, 105, 107, 124, 124, 138, 139, 144, 153, 167, 167, 185, 211, 218, 218, 230, 230, 254, 260, 267, 267], "ζ = 1/4*": [20, 27, 35, 42, 42, 43, 72, 74, 74, 86, 86, 88, 90, 91, 91, 91, 93, 96, 96, 99, 101, 104, 105, 118, 121, 123, 126, 143, 147, 149, 168, 171, 184, 202, 221, 224, 229, 231, 253, 257, 267, 267], "ζ = 1/2": [34, 34, 40, 40, 52, 52, 68, 68, 86, 86, 88, 88, 90, 90, 90, 90, 92, 92, 97, 97, 102, 102, 106, 106, 120, 120, 140, 140, 147, 147, 170, 170, 191, 191, 226, 226, 230, 230, 253, 253, 267, 267]}, "(ζ, ζ, 0)": {"ζ = 0": [0, 0, 0, 35, 42, 42, 72, 83, 83, 84, 86, 86, 88, 91, 91, 91, 92, 94, 97, 100, 102, 102, 105, 107, 124, 124, 138, 139, 144, 153, 167, 167, 185, 211, 218, 218, 230, 230, 254, 260, 267, 267], "ζ = 1/4*": [26, 32, 37, 41, 43, 63, 64, 71, 79, 86, 86, 87, 89, 90, 90, 90, 91, 92, 97, 101, 101, 103, 111, 114, 122, 125, 129, 139, 145, 147, 170, 170, 185, 197, 224, 226, 229, 231, 253, 256, 267, 267], "ζ = 1/2": [37, 37, 42, 42, 52, 52, 71, 71, 87, 87, 87, 87, 87, 87, 87, 87, 90, 90, 100, 100, 110, 110, 111, 111, 117, 117, 137, 137, 140, 140, 170, 170, 187, 187, 229, 229, 230, 230, 254, 254, 266, 266]}, "(0, 0, ζ)": {"ζ = 0": [0, 0, 0, 35, 42, 42, 72, 83, 83, 84, 86, 86, 88, 91, 91, 91, 92, 94, 97, 100, 102, 102, 105, 107, 124, 124, 138, 139, 144, 153, 167, 167, 185, 211, 218, 218, 230, 230, 254, 260, 267, 267], "ζ = 1/4*": [63, 63, 74, 83, 85, 85, 93, 101, 101, 110, 121, 121, 125, 126, 134, 138, 138, 143, 148, 149, 156, 156, 158, 162, 163, 163, 168, 168, 168, 170, 176, 183, 185, 201, 215, 215, 224, 224, 248, 249, 257, 257], "ζ = 1/2": [68, 68, 76, 82, 89, 89, 103, 121, 121, 127, 127, 127, 135, 137, 147, 149, 152, 152, 158, 158, 163, 171, 182, 184, 186, 187, 194, 194, 202, 206, 206, 206, 206, 210, 216, 221, 221, 224, 232, 253, 253, 256]}}, "density_of_states": {"bin_width_cm-1": 20, "percent_of_modes": [0, 1, 2, 7, 12, 12, 13, 11, 9, 10, 7, 7, 7, 2]}, "mean_frequency_cm-1": 151, "mean_frequency_by_element_cm-1": {"W": 136, "Ga": 157}, "debye_temperature_of_the_mean_frequency_K": 289, "widest_gap_cm-1": 0, "zero_point_energy_meV_per_atom": 28.0, "vibrational_free_energy_meV_per_atom": {"50 K": 28, "100 K": 23, "200 K": 3, "298 K": -29, "600 K": -169, "1000 K": -415}, "vibrational_entropy_J_per_K_mol_atoms": {"50 K": 3.6, "100 K": 12.3, "200 K": 26.3, "298 K": 35.5, "600 K": 52.5, "1000 K": 65.1}, "isochoric_heat_capacity_J_per_K_mol_atoms": {"50 K": 8.0, "100 K": 17.0, "200 K": 22.4, "298 K": 23.7, "600 K": 24.6, "1000 K": 24.8}, "isochoric_specific_heat_at_298_K_J_per_g_K": 0.232, "mean_on_site_force_constant_N_per_m": {"W": 224, "Ga": 115}, "rms_displacement_along_one_axis_at_298_K_Å": {"W": 0.061, "Ga": 0.087}, "rms_displacement_along_one_axis_at_0_K_Å": {"W": 0.028, "Ga": 0.043}, "rms_displacement_by_axis_at_298_K_Å": {"W": {"c": 0.065, "perpendicular to c": 0.06}, "Ga": {"c": 0.081, "perpendicular to c": 0.09}}}, "ground_state": {"method": "r²SCAN", "program": "dft", "energy_above_hull_meV_per_atom": 125, "magnetic_order": "none"}, "notes_on_the_results": {"notes": ["The zone's boundary is listed only where a wave doubles the cell. The softest mode there has 70% of its kinetic energy on W and 30% on Ga, and moves the atoms mostly along c. W moves furthest.", "The spectrum has no gap wider than 6 cm⁻¹."]}, "run_times": {"this_property": ["r²SCAN single point (14 atoms, 384 k-points): 54 s on 4 vCPUs (Intel Xeon).", "r²SCAN single point, 45 runs: from 40 s (14 atoms, 384 k-points) to 9.3 min (56 atoms, 96 k-points) on 16 vCPUs, summing to 2.4 h.", "phonopy, phonon spectrum and thermal properties from given force constants (14 atoms): 2 s on 4 vCPUs (AMD EPYC).", "phonopy, phonon density of states from given force constants (14 atoms): 2 s on 4 vCPUs (AMD EPYC).", "phonopy, phonon dispersion from given force constants (14 atoms): 2 s on 4 vCPUs (AMD EPYC).", "Together these used 38 vCPU-hours."]}}